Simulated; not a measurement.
{"formula": "Na4WO5", "space_group": "P-1", "property": "Bader charges", "method": {"name": "r²SCAN, with Bader's analysis of the density", "program": "our DFT code", "known_error": "In our tests on over 100 crystals, our DFT code's and VASP's mean charges of an element differed by 0.01 e in the median, and by about 0.3 e at most, in perchlorates, where our DFT code's match a calculation with all the electrons."}, "notes": ["Sites are numbered by element in the order of the structure's list, and are given only where an element's atoms differ by 0.05 e or more.", "A Bader charge is not an oxidation state: in a salt it's usually smaller, and in an alloy it also counts how the atoms share the space.", "Our own script averages the atoms' charges, and gives any maximum of the density on a bond between two like atoms of a non-metal or metalloid to those atoms.", "The values leave out spin–orbit coupling.", "The remaining notes are on the crystal's structure and ground state.", "In a wide-gap oxide of Ti, V, Nb, Ta, Mo or W, the gap in r²SCAN is typically 0 to 15% below the measured edge of absorption, by our tests."], "values": {"mean_charges_e": {"Na": 0.87, "W": 3.08, "O": -1.31}, "charges_of_unlike_sites_e": {"O1": -1.33, "O2": -1.27, "O3": -1.33, "O4": -1.29, "O5": -1.35}, "mean_basin_volumes_Å3": {"Na": 7.9, "W": 8.9, "O": 15.6}}, "structure": {"cell": {"a": 5.635, "b": 5.657, "c": 8.425, "alpha": 101.3, "beta": 109.23, "gamma": 102.13}, "sites": [["Na", "1a", 0, 0, 0], ["Na", "1g", 0, 0.5, 0.5], ["Na", "2i", 0.1947, 0.4873, 0.9042], ["Na", "2i", 0.1977, 0.0019, 0.3974], ["Na", "2i", 0.378, 0.49, 0.2918], ["W", "2i", 0.3974, 0.9978, 0.793], ["O", "2i", 0.0642, 0.7796, 0.7585], ["O", "2i", 0.2402, 0.2107, 0.6841], ["O", "2i", 0.2602, 0.7864, 0.1563], ["O", "2i", 0.4076, 0.7802, 0.5995], ["O", "2i", 0.4222, 0.1923, 0.0363]], "relaxed_in": "r²SCAN", "starting_structure": "a calculated one from the Materials Project"}, "ground_state": {"method": "r²SCAN", "program": "our DFT code", "energy_above_hull_meV_per_atom": 0, "magnetic_order": "none"}, "notes_on_the_results": {"notes": ["The remaining notes are on the crystal's structure and ground state.", "An estimate puts this formula's other structure higher. It rests on a stored DFT result in VASP's r²SCAN+rVV10, shifted by a fit to the scale of our DFT code's r²SCAN. Only the shift depends on a structure that a learned potential relaxed."]}, "run_times": {"this_property": ["Our DFT code, r²SCAN single point with Bader charges (20 atoms, 196 k-points): 15 s on 16 vCPUs (AMD EPYC)."]}}